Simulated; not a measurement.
{"formula": "SrPd4Ga2Al", "space_group": "R-3m", "property": "optical response and colour of a metal", "method": {"name": "r²SCAN", "program": "dft", "known_error": "In our tests on 21 metals, its reflectance near 633 nm missed the measured one by 4 percentage points in the median, but by 19 to 28 in copper, TiN and AuAl₂, and in an earlier test by 38 in VN."}, "notes": ["The spectrum is that of independent particles, without local fields or spin–orbit coupling. The free electrons' damping isn't calculated, but taken as 0.1 eV. The transitions between bands are smeared by 0.1 eV, and their lifetimes, which would smooth peaks and dips, are left out.", "A reflectance is a flat surface's at normal incidence, and the colour is that of its mirror reflection in daylight. They and ε are means over polarisations. The film is free-standing and has that mean ε, and the sunlight is AM1.5G. The sphere is far smaller than the wavelength, and a value for a range is a mean over photon energy.", "The lowest plasmon is taken as the first energy at which ε₁ rises through zero with an ε₂ under 2, or under 5 if that zero is sharp. The strongest peak of energy loss can lie far higher. Over 8 eV ε₁ often grazes zero, so the plasmon can be many eV wide, and another zero could have counted. Its energy hasn't been tested against measurement."], "structure": {"cell": {"a": 4.309, "c": 26.98}, "sites": [["Sr", "3a", 0, 0, 0], ["Pd", "6c", 0, 0, 0.1369], ["Pd", "6c", 0, 0, 0.4103], ["Ga", "6c", 0, 0, 0.2387], ["Al", "3b", 0, 0, 0.5]], "relaxed_in": "r²SCAN", "starting_structure": "a calculated one from the Alexandria database"}, "values": {"unscreened_plasma_energy_of_free_electrons_eV": 5.72, "least_unscreened_plasma_energy_over_polarisations_eV": 3.85, "polarisation_of_plasmon_and_onset": "across c", "lowest_plasmon_eV": 12.03, "interband_onset_eV": null, "reflectance_percent": {"450 nm": 47, "550 nm": 62, "633 nm": 73, "650 nm": 74}, "permittivity_at_633_nm": {"ε1": -9.6, "ε2": 9.7}, "interband_ε2": {"0.5 eV": 60, "0.75 eV": 27, "1 eV": 17, "1.25 eV": 17, "1.5 eV": 13, "2 eV": 8.7, "3 eV": 5.3, "5 eV": 5.0}, "plasmonic_quality_−ε1/ε2_at_633_nm": 0.99, "colour_CIELAB": {"L*": 84, "a*": 2, "b*": 15, "C*": 15}, "sunlight_absorbed_by_an_opaque_piece_percent": 30, "daylight_through_a_10_nm_film_percent": 44, "width_of_hyperbolic_range_eV": 0.0, "absorption_of_a_small_sphere_in_water_um2_per_um3": {"400 to 700 nm": 35, "700 to 1350 nm": 3.6}, "mean_interband_ε2_from_800_to_2500_nm": 22}, "ground_state": {"method": "r²SCAN", "program": "dft", "energy_above_hull_meV_per_atom": 113, "magnetic_order": "none"}, "notes_on_the_results": {"notes": ["The free electrons' plasma energy is 5.72 eV (6.5 across c and 3.8 along c). The plasmon is given for light polarised across c, where the crystal conducts best. That polarisation's ε₁ first rises through zero at 3.11 eV, but with an ε₂ of 4.6 that is too damped to count as a plasmon. With such a loss a zero counts only if its width is under a fifth of its energy, and this one's width is 1.41 eV. The lowest zero that is sharp, or has little loss, is the plasmon at 12.03 eV.", "For light polarised across c, the ε₂ of the transitions between bands is already over 1 at 0.3 eV, the lowest energy that is looked at, so no onset is given. A clear window, in which it stays under 1 just above the plasmon, is looked for only where the plasmon lies under 5 eV.", "At 633 nm, by axis, ε is −11 + 5.1i across c and −7.5 + 19i along c. Depending on the polarisation, it reflects 79% across c and 62% along c, a contrast of 17 points.", "The absorption of a small sphere of it in water has no strong, clear peak between 0.5 and 5 eV, but rises to 72 μm² per μm³ by 5 eV. The sphere's plasmon needs ε₁ near −3.5 and a small ε₂.", "From 4.16 eV to 5.94 eV, ε₁ is negative for one polarisation and positive for another, and that is the widest of several such stretches. But to count as hyperbolic it has to be larger in size than ε₂ in both, and no such range is 0.05 eV wide. Within that stretch it comes nearest at 4.56 eV, where ε is −1.5 + 5.9i across c and 1.4 + 4.4i along c."]}, "run_times": {"this_property": ["r²SCAN single point with independent-particle optics (8 atoms, 400 k-points, 125 bands, k·p interpolation between the k-points): 2.2 min on 4 vCPUs (Intel Xeon)."]}}